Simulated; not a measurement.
{"formula": "InGa2MoO6", "space_group": "C2/c", "property": "electronic permittivity and Born charges", "method": {"name": "HSE06 perturbation theory, with the ions held, on the structure from r²SCAN+U (U = 2.7 eV on Mo), in its magnetic order", "program": "dft", "known_error": "In our tests of HSE06 on 15 magnetic insulators, beside four in which it gave no value or didn't finish, the electronic permittivity was typically 6% from the measured one, and no crystal's mean error was much over 10%, except in two compounds of Eu, whose values were 20 and 51% too high, but no tested crystal had a moment on a 4d or 5d metal."}, "notes": ["The indices and the reflectance, at normal incidence, hold well below the gap and above the vibrations, and the polarisability is by Clausius and Mossotti's relation. A single permittivity is a mean over directions, and the single index and the reflectance follow from the mean electronic permittivity. The principal indices are listed lowest first, and the birefringence is their spread.", "Tensors have x along a and y in the plane of a and b, and a Born tensor is that of the atom at its site's listed position, with a row for each direction of the field. An element's sites are numbered in the structure's order.", "The structure's stability wasn't tested in HSE06.", "The remaining notes are on the crystal's structure and ground state.", "The gap in r²SCAN+U may be too narrow, but a U on Mo or W can also open a gap in a crystal that is really a metal.", "r²SCAN+U can choose the wrong magnetic order, or give one to a crystal that really has none."], "caution": "Some of these results are doubtful; see the notes after them.", "structure": {"cell": {"a": 9.703, "b": 9.253, "c": 5.492, "beta": 99.87}, "sites": [["In", "4e", 0, 0.0945, 0.25], ["Ga", "8f", 0.1888, 0.4103, 0.3001], ["Mo", "4e", 0, 0.7248, 0.25], ["O", "8f", 0.1147, 0.093, 0.6302], ["O", "8f", 0.1163, 0.258, 0.1121], ["O", "8f", 0.1373, 0.4258, 0.6109]], "relaxed_in": "r²SCAN+U (U = 2.7 eV on Mo)", "starting_structure": "a calculated one from the Alexandria database"}, "values": {"electronic_permittivity": 3.97, "refractive_index": 1.99, "principal_refractive_indices": [1.932, 2.0, 2.041], "birefringence": 0.109, "reflectance_below_the_gap": 0.11, "electronic_polarisability_Å3_per_formula_unit": 14.4, "electronic_permittivity_tensor": [[3.74, 0, -0.03], [0, 4.0, 0], [-0.03, 0, 4.16]], "born_charges_e": [{"site": "In", "mean": 3.3, "tensor": [[2.73, 0, -0.07], [0, 3.67, 0], [-0.17, 0, 3.5]]}, {"site": "Ga", "mean": 3.0, "tensor": [[3.19, 0.08, 0.16], [-0.04, 2.8, -0.04], [0.13, 0.1, 3.0]]}, {"site": "Mo", "mean": 3.24, "tensor": [[2.86, 0, -0.21], [0, 3.14, 0], [-0.02, 0, 3.7]]}, {"site": "O1", "mean": -2.18, "tensor": [[-2.51, 0.2, -0.09], [0.23, -2.16, -0.03], [-0.07, -0.12, -1.88]]}, {"site": "O2", "mean": -2.02, "tensor": [[-1.57, -0.4, -0.4], [-0.38, -1.9, -0.17], [-0.4, -0.07, -2.59]]}, {"site": "O3", "mean": -2.06, "tensor": [[-1.9, -0.5, 0.47], [-0.57, -2.15, -0.12], [0.44, -0.11, -2.14]]}]}, "ground_state": {"method": "r²SCAN+U", "program": "dft", "energy_above_hull_meV_per_atom": 17, "magnetic_order": "antiferromagnetic"}, "notes_on_the_results": {"notes": ["Those differ slightly, which adds to the error of any difference between the runs, and can by itself fail a check.", "The field's k-mesh was a little too coarse. So HSE06's response is corrected by half of the change that PBEsol+U shows from that mesh to a converged one, since HSE06's electronic permittivity changed by about that share in our tests. Uncorrected, the mean electronic permittivity is 3.94.", "Where the gap without exact exchange is narrow or closed, as it is here, HSE06's electronic permittivity can be far off."]}, "run_times": {"this_property": ["HSE06 single point (20 atoms, 24 k-points, spin-polarised): 40 s on 16 vCPUs (Intel Xeon).", "HSE06 DFPT permittivity and Born charges with their ground state (20 atoms, 24 k-points, spin-polarised): 16 min on 32 vCPUs (Intel Xeon).", "PBEsol+U single point (20 atoms, 40 k-points, spin-polarised): 29 s on 4 vCPUs (AMD EPYC).", "PBEsol+U single point (20 atoms, 180 k-points, spin-polarised): 35 s on 16 vCPUs (Intel Xeon).", "PBEsol+U single point with band energies, 2 runs (20 atoms, 180 k-points, spin-polarised): 32 s (bands at 10 k-points) and 37 s (bands at 84 k-points) on 16 vCPUs (Intel Xeon).", "PBEsol+U DFPT permittivity and Born charges with their ground state (20 atoms, 24 k-points, spin-polarised): 96 s on 16 vCPUs (Intel Xeon).", "PBEsol+U DFPT permittivity and Born charges with their ground state (20 atoms, 64 k-points, further k-points of its own for the field's response, spin-polarised): 2.0 min on 16 vCPUs (Intel Xeon).", "Together these used 10 vCPU-hours."]}}